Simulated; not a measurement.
{"formula": "Ti6O", "space_group": "P-31c", "property": "relaxed structure and formation energy", "method": {"name": "r²SCAN", "program": "dft", "known_error": "On alloys and other crystals with few anions or none in our tests, it missed measured formation enthalpies by 0.05 eV per atom and volumes by 1.5% on average."}, "notes": ["A learned potential took the relaxation's first steps, and DFT finished it. No distortion of lower symmetry was looked for, except any that an order of spins or orbitals brings, so the crystal may be unstable against one.", "The hull is built from a list of measured and predicted phases of these elements, in the same method. Most of those were relaxed by a learned potential and then loosely by DFT, which in a few left the potential's cell as it was.", "In our tests the cohesive energies of 22 transition metals missed by 0.4 eV per atom on average, and a compound carries its elements' errors in proportion.", "The states at the Fermi level are averaged over about 0.1 eV.", "The formation energy is relative to ω-Ti (lower in r²SCAN than its usual form) and O₂ molecules."], "caution": "Some of these results are doubtful; see the notes after them.", "structure": {"cell": {"a": 5.103, "c": 9.444}, "sites": [["Ti", "12i", -0.005, 0.3317, 0.619], ["O", "2c", "1/3", "2/3", 0.25]], "relaxed_in": "r²SCAN", "before_relaxation": {"source": "a measured one from the Crystallography Open Database", "space_group": "P-31c", "cell": {"a": 5.14, "c": 9.48}, "sites": [["Ti", "12i", 0, 0.3333, 0.625], ["O", "2c", "1/3", "2/3", 0.25]]}}, "values": {"formation_energy_eV_per_atom": -0.887, "energy_above_hull_meV_per_atom": 0, "cohesive_energy_eV_per_atom": 5.31, "band_gap_eV": 0.0, "states_at_fermi_level_per_eV_per_atom": 0.53, "unenhanced_sommerfeld_coefficient_mJ_per_K2_per_mol_of_atoms": 1.25, "density_g_per_cm3": 4.73, "volume_Å3_per_atom": 15.21, "magnetic_order": "none", "dimensions_of_bonding": 3, "is_polar": false, "nearest_neighbours_Å": {"Ti–O": 2.09}, "neighbours": {"Ti": "1 O at 2.09 Å and 12 Ti at 2.81 to 3.03 Å", "O": "6 Ti at 2.09 Å [OTi₆ octahedron]"}, "lowest_mixture_of_other_formulas": [{"formula": "Ti4O", "space_group": "R-3", "share_of_atoms": 0.714, "formation_energy_eV_per_atom": -1.223, "structure_is_by_analogy": true}, {"formula": "Ti", "share_of_atoms": 0.286}], "energy_above_that_mixture_meV_per_atom": -13}, "measured": ["Measured at an unlisted temperature: a = 5.140 Å and c = 9.480 Å (Yamaguchi et al., Journal of the Physical Society of Japan 21, 2096, 1966; COD 1529015). The relaxed volume is 1.8% smaller. In the measured cell, the relaxed fractional coordinates put every atom within 0.07 Å of its measured place.", "Measured: volume 15.49 Å³/atom (diffraction)."], "notes_on_the_results": {"notes": ["In a separate calculation of its elastic constants at 0 K, a strain lowered the structure's energy, so it came out mechanically unstable. These values are for it undistorted.", "Another structure of this formula, one from the Materials Project in space group P-31m, lies 12 meV per atom above the crystal.", "The relaxed crystal is itself among the listed phases, one from the Materials Project, and the Materials Project or the COD lists a sample in its space group.", "No lower state came from starting with parallel spins."]}, "run_times": {"relaxation_and_ground_state": ["r²SCAN single point, 4 runs (14 atoms): from 9 s (196 k-points, light settings) to 32 s (196 k-points, spin-polarised, light settings) on 4 vCPUs (AMD EPYC), summing to 69 s.", "r²SCAN single point (14 atoms, 600 k-points): 5 s on 16 vCPUs (AMD EPYC).", "r²SCAN relaxation (14 atoms, 256 k-points, 5 steps): 19 s on 16 vCPUs (AMD EPYC).", "r²SCAN single point with band energies (14 atoms, 320 k-points, bands at 144 k-points): 8 s on 16 vCPUs (AMD EPYC).", "Together these used 13 vCPU-minutes."]}}